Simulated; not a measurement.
{"formula": "Zr5C4N", "space_group": "R-3m", "property": "surface energy and work function", "of": {"face": "(1 0 -1 1)", "termination": "half a plane of N, with Zr at 0.29 Å beneath it as cut"}, "method": {"name": "r²SCAN on a slab", "program": "dft", "known_error": "In our r²SCAN tests, work functions were 0.2 eV too low on average and up to 0.7 (37 faces of 16 crystals), and five elements' mean surface energies within 21% of measurement; compounds' are untested."}, "notes": ["The surface stress is rough: in our test on one face of a metal, it went from 0.8 to 1.9 N/m with the mesh and the thickness.", "The cut leaves half of one plane on each side, and a face that ends in a whole plane can have very different values.", "The cut breaks 37.8 Zr–Zr (3.30 to 3.36 Å), 22.2 Zr–C (2.29 to 2.39 Å) and 6.7 Zr–N (2.36 Å) bonds per nm², for the two new faces together.", "The slab is bare and stoichiometric. A learned potential (PET-OMat) chose its cut and starting positions, from which r²SCAN relaxed it. A reconstruction may have been missed, and no other thickness was tried."], "structure": {"cell": {"a": 3.319, "c": 40.554}, "sites": [["Zr", "3a", 0, 0, 0], ["Zr", "6c", 0, 0, 0.2007], ["Zr", "6c", 0, 0, 0.3996], ["C", "6c", 0, 0, 0.1017], ["C", "6c", 0, 0, 0.2995], ["N", "3b", 0, 0, 0.5]], "relaxed_in": "r²SCAN", "starting_structure": "a calculated one, made by putting other elements into a structure from the Materials Project or the Crystallography Open Database and relaxing it with the learned potential PET-OMat", "slab": {"atoms": 80, "thickness_A": 11.5, "surface_cell": {"a": 6.64, "b": 13.65, "gamma": 97.0}}}, "values": {"surface_energy_J_per_m2": 3.4, "work_function_eV": 3.55, "tensile_surface_stress_averaged_over_directions_N_per_m": -1.1, "outer_atoms_move_out_from_slab_middle_A": {"N": -0.34}}, "ground_state": {"method": "r²SCAN", "program": "dft", "energy_above_hull_meV_per_atom": 10, "magnetic_order": "none"}, "notes_on_the_results": {"notes": ["Another cut of this face gives 3.53 J/m², as the mean of its two sides.", "Another cut of this face gives 3.31 J/m², as the mean of its two sides.", "Another cut of this face gives 3.34 J/m², as the mean of its two sides.", "The remaining notes are on the crystal's structure and ground state.", "Another structure of this formula, one from Alexandria in space group Immm, lies 10 meV per atom below the crystal."]}, "run_times": {"this_property": ["The learned potential PET-OMat, first guess at the structure, which DFT may not use (10 atoms): 9 s on 4 vCPUs (Intel Xeon).", "The learned potential PET-OMat, screening and relaxations of candidate slabs, 3 runs (at most 112 atoms): from 26 s (1 face) to 2.0 min (14 faces) on 16 vCPUs (AMD EPYC), summing to 3.9 min.", "r²SCAN relaxation in a fixed cell, 6 runs (cell with vacuum): from 19 s (20 atoms, 77 k-points, 5 steps) to 3.6 min (80 atoms, 18 k-points, 6 steps) on 16 vCPUs (AMD EPYC), summing to 11 min.", "r²SCAN single point, 2 runs: 2.8 min (10 atoms, 1,904 k-points) and 3.7 min (50 atoms, 68 k-points, cell with vacuum) on 4 vCPUs (Intel Xeon).", "r²SCAN single point, 8 runs: from 21 s (20 atoms, 170 k-points, cell with vacuum) to 3.3 min (80 atoms, 36 k-points, cell with vacuum) on 16 vCPUs (AMD EPYC), summing to 12 min.", "Together these used 7.7 vCPU-hours.", "These runs were for 6 cuts of its faces together."]}}